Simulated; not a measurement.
{"material": "Zn₀.₈₇₅Cd₀.₁₂₅S/Al₀.₉₃₇₅Ga₀.₀₆₂₅P on Zn₀.₈₇₅Cd₀.₁₂₅S(110)", "family": "junctions between semiconductors of different families", "design": {"substrate": "Zn0.875Cd0.125S", "face": "110", "first": "Zn0.875Cd0.125S", "second": "Al0.9375Ga0.0625P"}, "junction": "Zn₀.₈₇₅Cd₀.₁₂₅S/Al₀.₉₃₇₅Ga₀.₀₆₂₅P on Zn₀.₈₇₅Cd₀.₁₂₅S(110)", "substrate": "Zn0.875Cd0.125S", "face": "110", "method": "VASP. Each layer is strained to the substrate's lattice and relaxed in r²SCAN+rVV10. Its band edges are HSE06's, plus the shift that spin–orbit coupling gives the valence edge in r²SCAN. A superlattice of the two, relaxed in r²SCAN, lines them up. An alloy's conduction edge is the centre of its lowest unfolded valley. Its valence edge comes from the centre of its cell's three top levels, split again by the standard three-band formula, with its parents' calculated splitting under this strain and the cell's own strength of spin–orbit coupling.", "check_against_measurements": {"summary": "Against 14 measured junctions between families, the barrier for holes missed by 0.38 eV on average and by up to 0.75. Ten have germanium or its tin alloy as one side, six of them from one laboratory, and all ten steps came out too large in size. Only two join a III–V to a II–VI, and both came out about 0.2 eV too small. The other two, with silicon and copper chloride, came out 0.6 eV too small, and silicon-rich layers were left out of these rules after that was seen. Ten were measured on (001), where the offset depends on the interface's make-up, and all were calculated on (110). Barriers for electrons missed by 0.34 on average, their changes were no better than predicting none, and the gaps weren't scored.", "properties": {"barrier for holes": {"bar": "missed, with values 0.38 eV off on average against a bar of 0.34, though its error in a change is 0.17 where predicting no change has 0.49", "least_change_taken_as_resolved": "0.65 eV"}}, "failed": {"barrier for electrons": "an error in a change of 0.34 eV, against a bar of 0.17 and 0.33 for predicting no change"}}, "limits": "The atoms are at rest and the interfaces abrupt. Each layer is taken as coherent and uniform, whether or not it could be grown so. This method's gaps are mostly too small, by up to about 0.3 eV in cubic III–V compounds, 0.5 in cubic II–VI ones and 0.9 in ZnO, so it can close a narrow gap that is really open. Real interfaces between families mix and dope each other, which is left out. Against the centre of the top levels in cells of 256 atoms, in r²SCAN without spin–orbit coupling, an alloy's valence edge was mostly within 0.04 eV, but up to 0.12 too low in alloys of very unlike anions, whose highest, partly localised level lay up to 0.18 above it. The small cell also mixes the valleys, so the conduction edge can lie 0.3 eV above the cell's lowest level, and is then uncertain by about 0.1.", "definition": "A barrier is the step in energy that a carrier meets in passing from the first layer into the second, as the mean of the superlattice's two interfaces. For electrons it is the second layer's conduction edge less the first's, and for holes the first layer's valence edge less the second's.", "barriers_eV": {"HSE06": {"electrons": -0.256, "holes": -0.693}, "HSE06 with spin–orbit coupling": {"electrons": -0.256, "holes": -0.688}}, "alignment_as_calculated": "of type I, with both carriers in the second layer, though its smaller barrier is near enough to zero for the method's error to change the type", "first_layer": {"material": "Zn0.875Cd0.125S", "cell": "one special quasirandom structure of 32 atoms", "unstrained_a_by_Vegards_law_A": 5.433, "mean_strain_in_plane_percent": 0.0, "strain_along_growth_axis_percent": -0.0, "mean_tensile_stress_in_plane_GPa": 0.0, "mean_bond_lengths_A": {"Cd–S": 2.493, "Zn–S": 2.334}, "band_gap_eV": {"HSE06": 3.149, "HSE06 with spin–orbit coupling": 3.131}, "HSE06_valleys_above_conduction_edge_eV": {"Γ": [0.0], "X": [1.19, 1.18, 1.15], "Δ": [1.32, 1.31, 1.28], "L": [1.31, 1.31, 1.31, 1.31]}, "splitting_of_top_two_valence_bands_from_its_parents_under_this_strain_eV": 0.0, "small_cells_own_highest_level_above_the_valence_edge_eV": 0.011, "structure_before_relaxing": {"cell_A": [[7.683, 0.0, 0.0], [0.0, 10.866, 0.0], [0.0, 0.0, 7.683]], "symbols": ["Zn", "S", "Zn", "S", "Zn", "S", "Zn", "S", "Zn", "S", "Zn", "S", "Zn", "S", "Zn", "S", "Zn", "S", "Zn", "S", "Cd", "S", "Zn", "S", "Zn", "S", "Zn", "S", "Zn", "S", "Cd", "S"], "positions_A": [[0.0, 0.0, 0.96], [0.0, 1.358, 2.881], [1.921, 2.716, 2.881], [1.921, 4.075, 0.96], [0.0, 0.0, 4.802], [0.0, 1.358, 6.723], [1.921, 2.716, 6.723], [1.921, 4.075, 4.802], [0.0, 5.433, 0.96], [0.0, 6.791, 2.881], [1.921, 8.15, 2.881], [1.921, 9.508, 0.96], [0.0, 5.433, 4.802], [0.0, 6.791, 6.723], [1.921, 8.15, 6.723], [1.921, 9.508, 4.802], [3.842, 0.0, 0.96], [3.842, 1.358, 2.881], [5.763, 2.716, 2.881], [5.763, 4.075, 0.96], [3.842, 0.0, 4.802], [3.842, 1.358, 6.723], [5.763, 2.716, 6.723], [5.763, 4.075, 4.802], [3.842, 5.433, 0.96], [3.842, 6.791, 2.881], [5.763, 8.15, 2.881], [5.763, 9.508, 0.96], [3.842, 5.433, 4.802], [3.842, 6.791, 6.723], [5.763, 8.15, 6.723], [5.763, 9.508, 4.802]]}, "structure_after_relaxing": {"cell_A": [[7.683, 0.0, 0.0], [0.0, 10.866, 0.0], [0.0, 0.0, 7.683]], "symbols": ["Zn", "S", "Zn", "S", "Zn", "S", "Zn", "S", "Zn", "S", "Zn", "S", "Zn", "S", "Zn", "S", "Zn", "S", "Zn", "S", "Cd", "S", "Zn", "S", "Zn", "S", "Zn", "S", "Zn", "S", "Cd", "S"], "positions_A": [[0.021, 0.034, 0.976], [0.018, 1.391, 2.881], [1.905, 2.749, 2.865], [1.908, 4.077, 0.972], [0.028, 0.036, 4.785], [0.004, 1.365, 6.721], [1.899, 2.75, 6.74], [1.92, 4.049, 4.79], [0.011, 5.403, 0.981], [-0.003, 6.76, 2.866], [1.906, 8.115, 2.858], [1.92, 9.507, 0.96], [0.014, 5.397, 4.775], [0.103, 6.659, 6.727], [1.903, 8.114, 6.748], [1.809, 9.399, 4.806], [3.816, 0.033, 0.98], [3.839, 1.49, 2.778], [5.792, 2.752, 2.865], [5.774, 4.1, 0.961], [3.809, 0.029, 4.795], [3.84, 1.467, 6.834], [5.786, 2.748, 6.738], [5.765, 4.073, 4.799], [3.827, 5.402, 0.982], [3.844, 6.784, 2.878], [5.776, 8.116, 2.854], [5.758, 9.615, 1.071], [3.828, 5.399, 4.777], [3.732, 6.682, 6.723], [5.771, 8.121, 6.753], [5.874, 9.509, 4.691]]}}, "second_layer": {"material": "Al0.9375Ga0.0625P", "cell": "one special quasirandom structure of 32 atoms", "unstrained_a_by_Vegards_law_A": 5.462, "mean_strain_in_plane_percent": -0.53, "strain_along_growth_axis_percent": 0.33, "mean_tensile_stress_in_plane_GPa": -1.0, "mean_bond_lengths_A": {"Al–P": 2.359, "Ga–P": 2.36}, "band_gap_eV": {"HSE06": 2.2, "HSE06 with spin–orbit coupling": 2.187}, "HSE06_valleys_above_conduction_edge_eV": {"X": [0.03, 0.03, 0.0], "Δ": [0.19, 0.19, 0.16], "L": [1.39, 1.39, 1.3, 1.3], "Γ": [1.93]}, "splitting_of_top_two_valence_bands_from_its_parents_under_this_strain_eV": 0.033, "small_cells_own_highest_level_above_the_valence_edge_eV": -0.002, "structure_before_relaxing": {"cell_A": [[7.683, 0.0, 0.0], [0.0, 10.866, 0.0], [0.0, 0.0, 7.749]], "symbols": ["Al", "P", "Al", "P", "Al", "P", "Al", "P", "Al", "P", "Al", "P", "Al", "P", "Al", "P", "Al", "P", "Al", "P", "Al", "P", "Al", "P", "Al", "P", "Al", "P", "Al", "P", "Ga", "P"], "positions_A": [[0.0, 0.0, 0.969], [0.0, 1.358, 2.906], [1.921, 2.716, 2.906], [1.921, 4.075, 0.969], [0.0, 0.0, 4.843], [0.0, 1.358, 6.78], [1.921, 2.716, 6.78], [1.921, 4.075, 4.843], [0.0, 5.433, 0.969], [0.0, 6.791, 2.906], [1.921, 8.15, 2.906], [1.921, 9.508, 0.969], [0.0, 5.433, 4.843], [0.0, 6.791, 6.78], [1.921, 8.15, 6.78], [1.921, 9.508, 4.843], [3.842, 0.0, 0.969], [3.842, 1.358, 2.906], [5.763, 2.716, 2.906], [5.763, 4.075, 0.969], [3.842, 0.0, 4.843], [3.842, 1.358, 6.78], [5.763, 2.716, 6.78], [5.763, 4.075, 4.843], [3.842, 5.433, 0.969], [3.842, 6.791, 2.906], [5.763, 8.15, 2.906], [5.763, 9.508, 0.969], [3.842, 5.433, 4.843], [3.842, 6.791, 6.78], [5.763, 8.15, 6.78], [5.763, 9.508, 4.843]]}, "structure_after_relaxing": {"cell_A": [[7.683, 0.0, 0.0], [0.0, 10.866, 0.0], [0.0, 0.0, 7.75]], "symbols": ["Al", "P", "Al", "P", "Al", "P", "Al", "P", "Al", "P", "Al", "P", "Al", "P", "Al", "P", "Al", "P", "Al", "P", "Al", "P", "Al", "P", "Al", "P", "Al", "P", "Al", "P", "Ga", "P"], "positions_A": [[-0.0, 0.002, 0.967], [-0.001, 1.353, 2.906], [1.921, 2.72, 2.906], [1.921, 4.073, 0.968], [-0.0, 0.002, 4.845], [-0.0, 1.355, 6.781], [1.921, 2.72, 6.781], [1.921, 4.073, 4.845], [-0.002, 5.438, 0.968], [-0.0, 6.788, 2.906], [1.921, 8.153, 2.906], [1.921, 9.504, 0.969], [-0.002, 5.438, 4.844], [0.001, 6.788, 6.781], [1.921, 8.155, 6.781], [1.921, 9.504, 4.843], [3.842, 0.002, 0.967], [3.843, 1.353, 2.906], [5.763, 2.72, 2.906], [5.763, 4.071, 0.969], [3.842, 0.002, 4.845], [3.842, 1.355, 6.781], [5.763, 2.72, 6.781], [5.763, 4.071, 4.844], [3.843, 5.438, 0.968], [3.842, 6.788, 2.906], [5.763, 8.152, 2.906], [5.763, 9.505, 0.969], [3.843, 5.438, 4.844], [3.841, 6.788, 6.781], [5.763, 8.153, 6.781], [5.763, 9.505, 4.843]]}}, "superlattice_before_relaxing": {"cell_A": [[7.683, 0.0, 0.0], [0.0, 10.866, 0.0], [0.0, 0.0, 30.865]], "symbols": ["Zn", "S", "Zn", "S", "Zn", "S", "Zn", "S", "Zn", "S", "Zn", "S", "Zn", "S", "Zn", "S", "Zn", "S", "Zn", "S", "Cd", "S", "Zn", "S", "Zn", "S", "Zn", "S", "Zn", "S", "Cd", "S", "Zn", "S", "Zn", "S", "Zn", "S", "Zn", "S", "Zn", "S", "Zn", "S", "Zn", "S", "Zn", "S", "Zn", "S", "Zn", "S", "Cd", "S", "Zn", "S", "Zn", "S", "Zn", "S", "Zn", "S", "Cd", "S", "Al", "P", "Al", "P", "Al", "P", "Al", "P", "Al", "P", "Al", "P", "Al", "P", "Al", "P", "Al", "P", "Al", "P", "Al", "P", "Al", "P", "Al", "P", "Al", "P", "Al", "P", "Ga", "P", "Al", "P", "Al", "P", "Al", "P", "Al", "P", "Al", "P", "Al", "P", "Al", "P", "Al", "P", "Al", "P", "Al", "P", "Al", "P", "Al", "P", "Al", "P", "Al", "P", "Al", "P", "Ga", "P"], "positions_A": [[0.021, 0.034, 0.976], [0.018, 1.391, 2.881], [1.905, 2.749, 2.865], [1.908, 4.077, 0.972], [0.028, 0.036, 4.785], [0.004, 1.365, 6.721], [1.899, 2.75, 6.74], [1.92, 4.049, 4.79], [0.011, 5.403, 0.981], [7.681, 6.76, 2.866], [1.906, 8.115, 2.858], [1.92, 9.507, 0.96], [0.014, 5.397, 4.775], [0.103, 6.659, 6.727], [1.903, 8.114, 6.748], [1.809, 9.399, 4.806], [3.816, 0.033, 0.98], [3.839, 1.49, 2.778], [5.792, 2.752, 2.865], [5.774, 4.1, 0.961], [3.809, 0.029, 4.795], [3.84, 1.467, 6.834], [5.786, 2.748, 6.738], [5.765, 4.073, 4.799], [3.827, 5.402, 0.982], [3.844, 6.784, 2.878], [5.776, 8.116, 2.854], [5.758, 9.615, 1.071], [3.828, 5.399, 4.777], [3.732, 6.682, 6.723], [5.771, 8.121, 6.753], [5.874, 9.509, 4.691], [0.021, 0.034, 8.659], [0.018, 1.391, 10.565], [1.905, 2.749, 10.548], [1.908, 4.077, 8.656], [0.028, 0.036, 12.468], [0.004, 1.365, 14.404], [1.899, 2.75, 14.423], [1.92, 4.049, 12.473], [0.011, 5.403, 8.664], [7.681, 6.76, 10.55], [1.906, 8.115, 10.542], [1.92, 9.507, 8.643], [0.014, 5.397, 12.458], [0.103, 6.659, 14.41], [1.903, 8.114, 14.431], [1.809, 9.399, 12.489], [3.816, 0.033, 8.663], [3.839, 1.49, 10.461], [5.792, 2.752, 10.548], [5.774, 4.1, 8.644], [3.809, 0.029, 12.478], [3.84, 1.467, 14.517], [5.786, 2.748, 14.421], [5.765, 4.073, 12.482], [3.827, 5.402, 8.665], [3.844, 6.784, 10.561], [5.776, 8.116, 10.538], [5.758, 9.615, 8.754], [3.828, 5.399, 12.46], [3.732, 6.682, 14.406], [5.771, 8.121, 14.436], [5.874, 9.509, 12.374], [7.683, 0.002, 16.333], [7.682, 1.353, 18.272], [1.921, 2.72, 18.272], [1.921, 4.073, 16.334], [7.683, 0.002, 20.211], [7.683, 1.355, 22.147], [1.921, 2.72, 22.147], [1.921, 4.073, 20.211], [7.682, 5.438, 16.335], [7.683, 6.788, 18.272], [1.921, 8.153, 18.272], [1.921, 9.504, 16.335], [7.682, 5.438, 20.21], [0.001, 6.788, 22.147], [1.921, 8.155, 22.147], [1.921, 9.504, 20.21], [3.842, 0.002, 16.333], [3.843, 1.353, 18.272], [5.763, 2.72, 18.272], [5.763, 4.071, 16.335], [3.842, 0.002, 20.211], [3.842, 1.355, 22.147], [5.763, 2.72, 22.147], [5.763, 4.071, 20.21], [3.843, 5.438, 16.335], [3.842, 6.788, 18.272], [5.763, 8.152, 18.272], [5.763, 9.505, 16.335], [3.843, 5.438, 20.21], [3.841, 6.788, 22.147], [5.763, 8.153, 22.147], [5.763, 9.505, 20.209], [7.683, 0.002, 24.083], [7.682, 1.353, 26.022], [1.921, 2.72, 26.022], [1.921, 4.073, 24.083], [7.683, 0.002, 27.961], [7.683, 1.355, 29.897], [1.921, 2.72, 29.897], [1.921, 4.073, 27.96], [7.682, 5.438, 24.084], [7.683, 6.788, 26.022], [1.921, 8.153, 26.022], [1.921, 9.504, 24.085], [7.682, 5.438, 27.96], [0.001, 6.788, 29.897], [1.921, 8.155, 29.897], [1.921, 9.504, 27.959], [3.842, 0.002, 24.083], [3.843, 1.353, 26.022], [5.763, 2.72, 26.022], [5.763, 4.071, 24.084], [3.842, 0.002, 27.961], [3.842, 1.355, 29.897], [5.763, 2.72, 29.897], [5.763, 4.071, 27.959], [3.843, 5.438, 24.084], [3.842, 6.788, 26.022], [5.763, 8.152, 26.022], [5.763, 9.505, 24.085], [3.843, 5.438, 27.96], [3.841, 6.788, 29.897], [5.763, 8.153, 29.897], [5.763, 9.505, 27.959]]}, "superlattice_after_relaxing": {"cell_A": [[7.683, 0.0, 0.0], [0.0, 10.866, 0.0], [0.0, 0.0, 30.865]], "symbols": ["Zn", "S", "Zn", "S", "Zn", "S", "Zn", "S", "Zn", "S", "Zn", "S", "Zn", "S", "Zn", "S", "Zn", "S", "Zn", "S", "Cd", "S", "Zn", "S", "Zn", "S", "Zn", "S", "Zn", "S", "Cd", "S", "Zn", "S", "Zn", "S", "Zn", "S", "Zn", "S", "Zn", "S", "Zn", "S", "Zn", "S", "Zn", "S", "Zn", "S", "Zn", "S", "Cd", "S", "Zn", "S", "Zn", "S", "Zn", "S", "Zn", "S", "Cd", "S", "Al", "P", "Al", "P", "Al", "P", "Al", "P", "Al", "P", "Al", "P", "Al", "P", "Al", "P", "Al", "P", "Al", "P", "Al", "P", "Al", "P", "Al", "P", "Al", "P", "Al", "P", "Ga", "P", "Al", "P", "Al", "P", "Al", "P", "Al", "P", "Al", "P", "Al", "P", "Al", "P", "Al", "P", "Al", "P", "Al", "P", "Al", "P", "Al", "P", "Al", "P", "Al", "P", "Al", "P", "Ga", "P"], "positions_A": [[-0.008, -0.005, 0.901], [0.017, 1.291, 2.869], [1.91, 2.65, 2.819], [1.919, 4.052, 0.931], [0.027, -0.058, 4.771], [0.005, 1.261, 6.714], [1.903, 2.646, 6.718], [1.924, 3.938, 4.76], [-0.001, 5.441, 0.862], [7.683, 6.647, 2.864], [1.904, 8.0, 2.857], [1.924, 9.452, 0.983], [0.017, 5.29, 4.768], [0.101, 6.56, 6.716], [1.904, 8.016, 6.728], [1.811, 9.307, 4.79], [3.856, -0.01, 0.844], [3.847, 1.385, 2.721], [5.794, 2.649, 2.844], [5.771, 4.042, 0.943], [3.81, -0.057, 4.757], [3.843, 1.358, 6.819], [5.787, 2.644, 6.721], [5.766, 3.967, 4.781], [3.848, 5.448, 0.893], [3.846, 6.687, 2.891], [5.783, 8.008, 2.785], [5.765, 9.453, 0.939], [3.83, 5.295, 4.774], [3.736, 6.584, 6.715], [5.771, 8.038, 6.695], [5.873, 9.417, 4.618], [0.022, -0.068, 8.654], [0.018, 1.289, 10.563], [1.909, 2.648, 10.541], [1.911, 3.971, 8.64], [0.022, -0.079, 12.458], [0.0, 1.303, 14.389], [1.89, 2.758, 14.495], [1.921, 3.952, 12.464], [0.012, 5.302, 8.654], [7.684, 6.658, 10.544], [1.907, 8.017, 10.527], [1.922, 9.406, 8.628], [0.012, 5.293, 12.45], [0.097, 6.598, 14.408], [1.898, 8.117, 14.488], [1.809, 9.299, 12.468], [3.819, -0.067, 8.658], [3.84, 1.379, 10.472], [5.79, 2.648, 10.538], [5.774, 3.995, 8.631], [3.813, -0.078, 12.502], [3.84, 1.408, 14.536], [5.792, 2.758, 14.487], [5.764, 3.974, 12.465], [3.83, 5.301, 8.656], [3.844, 6.685, 10.552], [5.779, 8.016, 10.52], [5.761, 9.506, 8.725], [3.831, 5.295, 12.444], [3.734, 6.625, 14.387], [5.77, 8.134, 14.531], [5.872, 9.393, 12.365], [7.705, 0.077, 16.364], [7.688, 1.452, 18.282], [1.917, 2.817, 18.333], [1.912, 4.104, 16.381], [7.68, 0.088, 20.219], [7.682, 1.447, 22.153], [1.918, 2.816, 22.173], [1.917, 4.184, 20.25], [7.696, 5.447, 16.391], [7.681, 6.889, 18.261], [1.92, 8.256, 18.272], [1.92, 9.569, 16.312], [7.677, 5.542, 20.213], [-0.001, 6.881, 22.158], [1.919, 8.245, 22.166], [1.919, 9.589, 20.225], [3.813, 0.087, 16.415], [3.831, 1.457, 18.322], [5.761, 2.814, 18.291], [5.765, 4.138, 16.348], [3.84, 0.087, 20.241], [3.839, 1.452, 22.163], [5.762, 2.815, 22.164], [5.761, 4.169, 20.227], [3.821, 5.444, 16.363], [3.839, 6.879, 18.247], [5.758, 8.254, 18.319], [5.757, 9.675, 16.46], [3.843, 5.54, 20.207], [3.839, 6.879, 22.155], [5.761, 8.242, 22.186], [5.76, 9.589, 20.258], [7.683, 0.096, 24.093], [7.682, 1.444, 26.032], [1.92, 2.81, 26.043], [1.919, 4.164, 24.109], [7.687, 0.103, 27.976], [7.685, 1.416, 29.925], [1.921, 2.754, 29.885], [1.92, 4.158, 27.987], [7.682, 5.528, 24.092], [7.684, 6.878, 26.026], [1.92, 8.243, 26.045], [1.92, 9.596, 24.105], [7.687, 5.53, 27.962], [0.011, 6.859, 29.899], [1.924, 8.209, 29.897], [1.922, 9.597, 27.989], [3.84, 0.096, 24.092], [3.843, 1.448, 26.021], [5.763, 2.813, 26.044], [5.762, 4.163, 24.104], [3.84, 0.102, 27.955], [3.843, 1.421, 29.887], [5.765, 2.756, 29.886], [5.764, 4.163, 27.99], [3.841, 5.528, 24.092], [3.841, 6.877, 26.03], [5.763, 8.241, 26.038], [5.761, 9.6, 24.112], [3.84, 5.528, 27.969], [3.834, 6.852, 29.912], [5.763, 8.168, 29.829], [5.763, 9.604, 27.969]]}, "run_times": ["r²SCAN+rVV10 relaxation of a strained layer in VASP, 2 runs (32 atoms): 542 to 2,177 s each on 16 vCPUs (Intel Xeon).", "r²SCAN and HSE06 levels of a strained layer in VASP, 2 runs (32 atoms): 555 to 2,133 s each on 16 vCPUs (AMD EPYC, Intel Xeon).", "r²SCAN levels of a strained layer, without and with spin–orbit coupling, in VASP, 2 runs (32 atoms): 332 to 795 s each on 16 vCPUs (AMD EPYC).", "r²SCAN relaxation of the superlattice in VASP (128 atoms): 1,708 s on 60 vCPUs (AMD EPYC)."]}